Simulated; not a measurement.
{"formula": "Li2NiMnTi2O8", "space_group": "C2/m", "property": "effective masses", "method": {"name": "r²SCAN+U without spin–orbit coupling or phonons, as the bare bands' conductivity masses, averaged over each edge's carriers at 300 K", "program": "The DFT code and BoltzTraP2 26.3.1", "known_error": "We have no test on magnets, whose masses depend strongly on the functional and the U."}, "notes": ["A carrier's mass is the harmonic mean over directions.", "The distance to the next band is the least at one k-point, among the states within 0.1 eV of the edge.", "The moments are held in their order, which a real crystal may have lost at 300 K. Another order, even of nearly the same energy, can halve or double a heavy mass.", "These masses can depend strongly on the U, and with the same U two codes differed by a quarter in one of our tests. Real carriers in such a crystal may hop as small polarons, which are left out.", "The remaining notes are on the crystal's structure and ground state.", "In our tests on oxides, the gap in r²SCAN with a U missed measured ones by 0.5 eV on average, and was about as often too wide as too narrow.", "r²SCAN+U can choose the wrong magnetic order, or give one to a crystal that really has none."], "caution": "The crystal's structure or ground state is in some doubt; see the notes after the results.", "structure": {"cell": {"a": 10.057, "b": 5.913, "c": 5.885, "beta": 124.95}, "sites": [["Li", "4i", 0.377, 0, 0.1403], ["Ni", "2a", 0, 0, 0], ["Mn", "2c", 0, 0, 0.5], ["Ti", "4f", 0.25, 0.25, 0.5], ["O", "4i", 0.236, 0, 0.7158], ["O", "4i", 0.2481, 0, 0.2839], ["O", "8j", 0.0138, 0.2237, 0.2808]], "relaxed_in": "r²SCAN+U (U = 2.4 eV on Ni, 1.7 eV on Mn and 1.4 eV on Ti)", "starting_structure": "a calculated one from the Materials Project"}, "values": {"electron_mass_mₑ": 2.0, "electron_masses_by_direction_mₑ": {"at 2° from [10−1]": 1.1, "along b": 2.9, "at 22° from the normal to the ab plane": 3.4}, "electron_density_of_states_mass_mₑ": 2.0, "effective_density_of_conduction_states_at_300_K_per_cm3": 6.9e+19, "distance_to_the_next_conduction_band_of_its_spin_eV": 0.13, "hole_mass_mₑ": 2.9, "hole_masses_by_direction_mₑ": {"along c": 1.1, "along b": 12, "normal to the bc plane": 30}, "hole_density_of_states_mass_mₑ": 5.9, "effective_density_of_valence_states_at_300_K_per_cm3": 3.6e+20, "distance_to_the_next_valence_band_of_its_spin_eV": 0.28}, "ground_state": {"method": "r²SCAN+U", "program": "dft", "energy_above_hull_meV_per_atom": 30, "magnetic_order": "antiferromagnetic"}, "notes_on_the_results": {"notes": ["The magnetic cell is twice as large as the crystal's primitive cell. That folds the bands, so the next band can be the same one, brought from another wavevector.", "The remaining notes are on the crystal's structure and ground state.", "In rougher runs, whose k-points may differ, another magnetic order lies only 2.4 meV per Ni or Mn atom above the one that is given, and has a gap in r²SCAN+U that is about 0.5 eV narrower."]}, "run_times": {"this_property": ["r²SCAN+U single point with band energies, 5 runs (28 atoms, 150 k-points, spin-polarised): from 40 s (bands at 63 k-points) to 2.5 min (bands at 320 k-points) on 16 vCPUs, summing to 7.4 min.", "BoltzTraP2, band interpolation and Boltzmann transport (28 atoms, 8 bands, 587 irreducible k-points): 5 s on 4 vCPUs (AMD EPYC).", "Together these used 2.0 vCPU-hours."]}}